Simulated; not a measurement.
{"title": "Diffusion of Au through CoSi₂, by Si vacancies", "series": ["Au in silicides, on a non-metal's site", "Guests in CoSi₂, on the Si site"], "method": "Plane-wave PAW DFT in our DFT code, in a neutral periodic cell of the ideal crystal, of fixed size, at 0 K, with no zero-point energy or spin–orbit coupling. The learned potential PET-OMat-S 1.0 proposed starting structures, and gives none of the values. r²SCAN relaxed them with quicker settings: a 2×2×2 k-mesh, a smearing of 0.2 eV, coarser grids, larger cores for a host's late metals, and plane waves that fade out around 390 eV. r²SCAN's energies are single points at those structures, on a 5×5×5 mesh (interpolated from a coarser one) with that cutoff at 510 eV and a search for lower electronic and magnetic states, and are extrapolated from a smearing of 0.1 eV to none. PBEsol, RPBE and optB86b-vdW gave single points on the coarse mesh, with spin only where r²SCAN has moments and with those structures stretched to each one's own lattice, and take r²SCAN's correction for the mesh.", "search": "The potential found 20 forms and tried 108 paths between them. r²SCAN then made 19 relaxations, screened the saddles that could matter by single points, and made 13 climbing-image elastic bands, from bent starts. No saddle's vibrations were calculated. The search allows one vacancy, within 4.8 Å of the guest, and at most one host atom on a wrong site, so it leaves out clusters of vacancies. This is diffusion through the perfect lattice, while in a real film grain boundaries are often much faster.", "definitions": "The migration barrier is the highest saddle of the lowest path found on which the guest can travel without end, over the defect's lowest form. The pair has to travel as a whole, so the vacancy must also get round the guest, or leave it and come back. A binding energy is positive where the two attract. The activation energies are the highest saddle over the lone guest on its site, with and without the cost of making the vacancy, and hold at low temperature while few guests are paired. But where a vacancy costs less than the binding energy, most guests on these sites are paired in equilibrium, so the one with equilibrium vacancies counts from the pair, and equals the migration barrier. Clusters aren't allowed for. A guest that prefers another sort of site has to pay that difference too. A removed host atom goes to a reservoir at either of two limits. Each is where the host meets that pure element (hexagonal close-packed Co; diamond-cubic Si) or, if that comes first, where the other element's vacancies cost nothing. Each method has its own limits, which are named as in r²SCAN. These are outer bounds, which ignore antisites, the host's other compounds and any that the guest would form. A relaxation volume is by how much the defect would swell a free crystal, and directions are on the conventional cell's three axes.", "known_errors": "Against measurements, the main method's activation energies with equilibrium vacancies, taken at a pure element's chemical potential or midway between the two and not at these records' narrower limits, were 51% off on average (2.25 eV, and at worst 101% too high, for Mo in MoSi₂) for 10 cases in TiC, ZrC, NbC, NiAl, MoSi₂, TiSi₂, CoSi₂ and TiN, and 9 were too high. That misses our mark for the values. The other functionals erred alike. The cell's size and the search's limits explain a part. The rest, which wasn't tested, is probably that real samples are off stoichiometry, and diffuse by clusters of defects or along boundaries. So diffusion in a real film may be many decades faster. The barrier wasn't checked apart from the other terms. In tests, a final mesh 1.6 times as dense moved 9 barriers by 0.01 eV on average (0.4% of their size, and 0.03 eV at most), and 21 vacancies' formation energies by 0.03 eV on average (1.4% of their size, and 0.13 eV at most). Cells of twice the size moved 14 barriers by 0.09 eV on average (3.0% of their size, and 0.39 eV at most), and 12 vacancies' formation energies by 0.07 eV on average (2.3% of their size, and 0.29 eV at most). VASP in our DFT code's place moved 7 barriers by 0.01 eV on average (0.3% of their size, and 0.02 eV at most), and 4 vacancies' formation energies by 0.01 eV on average (0.3% of their size, and 0.02 eV at most). The search can miss a lower path or form. Of 53 routes that a test searched again, twice as hard and with other potentials, 4 ended with a saddle or a resting form over 0.1 eV lower, and 2 with one that much higher, by up to 23% of the barrier. Binding energies are less sure in proportion. The denser mesh moved 7 of them by 0.03 eV on average (9% of their size, and 0.06 eV at most), and the larger cells moved 10 by 0.04 eV (10%, and 0.14 eV at most).", "doubts": ["Some of these results are doubtful; see the notes after them."], "host": {"name": "CoSi₂", "structure": "fluorite", "space_group": "Fm-3m (225)", "r²SCAN lattice constants, Å": [5.316, 5.316, 5.316], "r²SCAN bulk modulus, GPa": 197, "supercell": "192 sites, at least 15.04 Å from their images", "formation energy, eV per atom": {"r²SCAN": -0.41, "PBEsol": -0.58, "RPBE": -0.41, "optB86b-vdW": -0.45}, "r²SCAN mean Bader charges, e": {"Co": -1.16, "Si": 0.58}, "r²SCAN chemical potentials, in eV from the pure elements'": {"Co-rich": {"Co": 0.0, "Si": -0.62}, "Si-rich": {"Co": -1.23, "Si": 0.0}}}, "values": {"migration barrier, eV": {"r²SCAN": 1.54, "PBEsol": 1.46, "RPBE": 1.25, "optB86b-vdW": 1.22}, "vacancy's formation energy, eV": {"against pure Si": {"r²SCAN": 2.34, "PBEsol": 2.58, "RPBE": 2.0, "optB86b-vdW": 2.21}, "Co-rich": {"r²SCAN": 1.73, "PBEsol": 1.71, "RPBE": 1.38, "optB86b-vdW": 1.54}, "Si-rich": {"r²SCAN": 2.34, "PBEsol": 2.58, "RPBE": 2.0, "optB86b-vdW": 2.21}}, "activation energy with equilibrium vacancies, eV": {"Co-rich": {"r²SCAN": 2.27, "PBEsol": 2.21, "RPBE": 1.78, "optB86b-vdW": 1.98}, "Si-rich": {"r²SCAN": 2.88, "PBEsol": 3.07, "RPBE": 2.4, "optB86b-vdW": 2.65}}, "binding energy of the lowest pair, eV": {"r²SCAN": 1.0, "PBEsol": 0.97, "RPBE": 0.86, "optB86b-vdW": 0.78}, "activation energy at a fixed concentration of vacancies, eV": {"r²SCAN": 0.54, "PBEsol": 0.5, "RPBE": 0.4, "optB86b-vdW": 0.44}, "the path's highest hop that moves the guest": {"in which": "an atom of Si moves 2.76 Å", "its top over the lowest pair, eV": {"r²SCAN": 1.54, "PBEsol": 1.31, "RPBE": 1.29, "optB86b-vdW": 1.22}}, "directions": "That barrier is for travel in all three dimensions.", "agreement": "r²SCAN, PBEsol, RPBE and optB86b-vdW put the migration barrier from 1.22 to 1.54 eV, a spread of 21% of r²SCAN's value."}, "rates": {"about": "Each is log₁₀ of a rate in s⁻¹, as ν exp(−E/kT) with that functional's energy. ν is 5.6 THz, the frequency in a sine-shaped well of the limiting hop's r²SCAN height, length and mass. That leaves out the entropy and the number of equivalent hops, which can add two or more decades, and an error of 0.1 eV is 0.75 decades at 400 °C.", "one pair's passages over the highest saddle": {"100 °C": {"r²SCAN": -8.1, "PBEsol": -7.0, "RPBE": -4.1, "optB86b-vdW": -3.8}, "400 °C": {"r²SCAN": 1.2, "PBEsol": 1.8, "RPBE": 3.4, "optB86b-vdW": 3.6}, "800 °C": {"r²SCAN": 5.5, "PBEsol": 5.9, "RPBE": 6.9, "optB86b-vdW": 7.0}}}, "the lowest form, in r²SCAN": {"form": "The guest lies off the sites, 0.76 Å from the nearest. Empty or shared sites: Co (0.8 Å from the guest), Si (1.8 Å from the guest), Si (1.8 Å from the guest). An atom of Co (2.5 Å from the guest) lies off the sites, 2.27 Å from an atom of Si.", "guest's nearest atoms' distances, Å": {"Si": [2.46, 2.46, 2.61, 2.62, 3.02, 3.03], "Co": [2.53, 2.77, 3.19, 3.19]}, "guest's Bader charge, e": -0.94, "guest's Bader volume, Å³": 22.1, "guest's moment, μB": 0.0, "relaxation volume, Å³": -2.7, "atoms around the guest (x y z from it, Å)": "Si -1.37 -0.78 -1.88; Si 1.38 -0.78 -1.88; Co 0.01 0.73 2.42; Si -1.38 2.01 0.93; Si 1.40 2.01 0.93; Co 0.00 -1.84 2.07; Si -1.35 2.00 -1.81; Si 1.36 2.00 -1.81; Co -2.52 -1.92 -0.31; Co 2.53 -1.92 -0.31; Co -2.55 0.56 2.19; Co 2.56 0.57 2.20"}, "the highest saddle, in r²SCAN": {"on a hop in which": "an atom of Si moves 2.76 Å", "guest's nearest atoms' distances, Å": {"Si": [2.45, 2.47, 2.49, 2.96, 3.01, 3.05], "Co": [2.54, 2.55, 2.57]}, "guest's Bader charge, e": -0.83, "guest's Bader volume, Å³": 21.0, "guest's moment, μB": 0.0, "relaxation volume, Å³": -2.0, "atoms around the guest (x y z from it, Å)": "Si -0.25 0.99 -2.23; Si 0.42 2.41 0.36; Si -2.43 -0.36 0.39; Co 1.65 -1.57 -1.13; Co -1.01 -1.65 1.65; Co 1.69 1.02 1.64; Si 0.32 -2.93 0.27; Si 0.33 -0.29 2.98; Si 3.03 -0.28 0.27; Si -2.41 -0.27 -2.41; Si -2.44 2.41 0.42"}, "path": {"about": "Energies here are r²SCAN's with the quicker settings, over form A, which is the lowest with the final ones. These hops can be repeated without end, and each round advances the guest by 2.66 Å along [1 0 0] on average.", "forms": {"A": {"energy, eV": 0.0, "form": "The guest lies off the sites, 0.76 Å from the nearest. Empty or shared sites: Co (0.8 Å from the guest), Si (1.8 Å from the guest), Si (1.8 Å from the guest). An atom of Co (2.5 Å from the guest) lies off the sites, 2.27 Å from an atom of Si."}, "B": {"energy, eV": 0.06, "form": "The guest lies off the sites, 1.05 Å from the nearest. Empty or shared sites: Co (1.1 Å from the guest), Si (1.4 Å from the guest), Si (1.8 Å from the guest). An atom of Co (3.0 Å from the guest) lies off the sites, 2.34 Å from an atom of Si."}, "C": {"energy, eV": 0.79, "form": "The guest is on a site of Si, 0.16 Å from its centre. Empty site: Si (2.5 Å from the guest)."}, "D": {"energy, eV": 0.37, "form": "The guest is on a site of Si, 0.65 Å from its centre. Empty or shared sites: Co (1.7 Å from the guest), Si (3.2 Å from the guest). An atom of Co (3.9 Å from the guest) lies off the sites, 2.32 Å from an atom of Si."}, "E": {"energy, eV": 0.16, "form": "The guest lies off the sites, 1.09 Å from the nearest. Empty or shared sites: Co (1.1 Å from the guest), Si (1.5 Å from the guest), Si (1.5 Å from the guest). An atom of Co (3.4 Å from the guest) lies off the sites, 2.33 Å from an atom of Si."}}, "hops": [{"from": "B", "to": "C", "in which": "an atom of Co moves 2.5 Å and the guest moves 1.28 Å", "top, eV": 1.49}, {"from": "C", "to": "B", "in which": "an atom of Co moves 2.5 Å and the guest moves 1.28 Å", "top, eV": 1.49}, {"from": "B", "to": "D", "in which": "an atom of Si moves 2.76 Å", "top, eV": 1.37}, {"from": "D", "to": "E", "in which": "an atom of Si moves 2.76 Å", "top, eV": 1.53}, {"from": "E", "to": "D", "in which": "an atom of Si moves 2.76 Å", "top, eV": 1.53}, {"from": "D", "to": "B", "in which": "an atom of Si moves 2.76 Å", "top, eV": 1.37}]}, "notes_on_the_results": {"doubts": ["The host's atoms are arranged otherwise in the lowest pair than round the lone vacancy. The other methods take r²SCAN's choice for each, which may itself make their binding energies differ."]}, "run_times": ["r²SCAN relaxation of the perfect supercell, in our DFT code (192 atoms): 121 s on 16 vCPUs (AMD EPYC).", "r²SCAN single points at the full cutoff, on the fine mesh with a search for lower electronic states, and on the coarse mesh, in our DFT code, 9 runs (191 to 192 atoms): 898 to 1,784 s each on 32 vCPUs (AMD EPYC, Intel Xeon).", "single points in PBEsol, RPBE, optB86b-vdW, in our DFT code, 4 runs (191 to 192 atoms): 211 to 1,655 s each on 8 vCPUs (AMD EPYC).", "relaxations of a reference crystal or molecule in each functional, in our DFT code, 8 runs (1 to 8 atoms): 6 to 29 s each on 8 vCPUs (AMD EPYC, Intel Xeon).", "a search for forms and paths with the learned potential PET-OMat-S 1.0, which only proposes structures (191 atoms): 2,202 s on 8 vCPUs (AMD EPYC).", "a stretch of the search for the lowest path, which is many r²SCAN relaxations and elastic bands, in our DFT code, 4 runs (191 atoms): 2,447 to 3,495 s each on 16 vCPUs (AMD EPYC, Intel Xeon).", "a search for single sites' forms with the learned potential PET-OMat-S 1.0, which only proposes structures, 2 runs (191 to 192 atoms): 196 to 312 s each on 4 vCPUs (AMD EPYC).", "r²SCAN relaxations of one site, in our DFT code, 2 runs (191 to 192 atoms): 183 to 213 s each on 8 vCPUs (AMD EPYC)."]}